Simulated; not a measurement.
{"molecule": "RhMeCl", "what": "The cross section and rate for the ionisation of chloro(methyl)rhodium by electrons, with its polarisability, in the gas", "formula": "CH3ClRh", "ligands": {"Me": "methyl"}, "about": "Each species is calculated as one molecule in vacuum, in its lowest form found. Molecules are chosen to fill series, and some have never been made.", "series": ["The ions of MMeCl, in the gas", "The ions of RhClX, in the gas", "The ions of RhMeX, in the gas", "The ions of RhMe₂₋ₙClₙ, in the gas", "The ions of RhMeClₙ, in the gas"], "method": {"structure": "The lowest form found of the neutral, a doublet, from starts that the learned potential OrbMol-v2 proposed. It was relaxed in ωB97X-D3(BJ), in PySCF.", "cross_section": "The binary-encounter-Bethe (BEB) model of Kim and Rudd (Phys. Rev. A 50, 3954), a formula with no fitted constant, on the binding and kinetic energies of Hartree–Fock orbitals from PySCF 2.15.1. Those are in def2-TZVP. The level with the largest share (83%) of the orbital that ωB97X-D3(BJ)'s ion lacks is moved to ωB97M-V's vertical ionisation energy, as is any that lies above that, and the others keep Hartree–Fock's energies, which are often too deep. The rates depend strongly on those levels, so they're rougher than the peak. It's the total over all the ions that a collision gives, but leaves out excitation followed by autoionisation. Orbitals of like energies are listed together. Atoms beyond Ne have that basis uncontracted, and SBKJC core potentials, after Huo and Kim (Chem. Phys. Lett. 319, 576). Ionisation from those cores is left out.", "on_G₀W₀'s_levels": "The same sum, on ωB97X-D3(BJ)'s orbitals in that basis, with their binding energies from PySCF's G₀W₀ (density-fitted, by analytic continuation), and with no level moved. Each estimates a band of the photoelectron spectrum, without spin–orbit coupling, though beyond about 20 eV a real band often breaks up into satellites. Levels that DFT puts deeper than 40 eV only keep DFT's energies, and are marked so. A level's make-up is Löwdin's, in the free atoms' orbitals. Each spin has levels of its own, which only roughly stand for the ion's multiplets.", "dipole_and_polarisability": "ωB97M-V without its VV10 term, in PySCF, with all electrons in x2c-TZVPPall and diffuse functions. The polarisability is the electronic part alone, from the dipole in small static fields."}, "checks_against_measurements": ["On 1 measured peak cross section of a transition metal's compound, BEB on Hartree–Fock's levels is off by 0.30 Å² (2.0%), but that is too few to judge. BEB on G₀W₀'s levels is off by 9.7%.", "The rates, and the cross sections away from the peak, aren't checked.", "On 23 measured first photoelectron bands of transition metals' compounds (mostly closed shells), G₀W₀ is off by a mean of 0.25 eV (2.6%) and at most 0.7 eV, which passes the limit of 5% that was set beforehand. Their deeper levels aren't checked.", "On 16 measured polarisabilities (of hydrides, halides, three metallocenes and OsO4), ωB97M-V is off by a mean of 0.31 Å³ (3.6%), which passes the limit of 6% that was set beforehand, as do its trends. It had no case like this one, so this counts as unchecked."], "vertical_ionisation_energy_eV": {"ωB97M-V": 8.9, "PBE0-D3(BJ)": 8.74, "r²SCAN-D4": 8.57, "B2GP-PLYP-D3(BJ)": 8.94, "CCSD(T)": 8.84}, "Hartree–Fock_orbitals_[binding_eV,kinetic_eV,electrons]": [[10.1, 43.8, 2, "moved to the ionisation energy"], [10.3, 36.3, 3], [11.5, 72.8, 1], [12.2, 35.4, 1], [12.4, 71.1, 1], [12.6, 41.5, 1], [12.7, 36.9, 1], [13.0, 55.7, 3], [13.5, 61.3, 1], [14.2, 61.7, 1], [16.0, 30.8, 4], [25.0, 33.9, 1], [26.0, 35.2, 1], [27.3, 15.4, 2], [63.2, 65.0, 3], [66.2, 64.7, 3], [100.9, 43.2, 1], [103.3, 43.0, 1], [305.9, 436.0, 2]], "BEB_cross_section_Å²": {"10 eV": 0.158, "12 eV": 0.755, "15 eV": 2.25, "20 eV": 4.95, "30 eV": 8.5, "50 eV": 11.4, "70 eV": 11.9, "100 eV": 11.6, "200 eV": 9.35, "500 eV": 5.56, "1000 eV": 3.38}, "its_peak": {"eV": 74, "Å²": 12.0}, "BEB_rate_coefficient_for_Maxwellian_electrons_m³_per_s": {"kT = 2 eV": {"value": 4.1e-16, "with_the_methods'_highest_and_lowest_ionisation_energies": [4e-16, 4.6e-16]}, "kT = 3 eV": {"value": 3e-15, "with_the_methods'_highest_and_lowest_ionisation_energies": [3e-15, 3.2e-15]}, "kT = 5 eV": {"value": 1.8e-14, "with_the_methods'_highest_and_lowest_ionisation_energies": [1.8e-14, 1.9e-14]}, "kT = 10 eV": {"value": 8.8e-14, "with_the_methods'_highest_and_lowest_ionisation_energies": [8.8e-14, 9e-14]}}, "on_G₀W₀'s_levels": {"G₀W₀_levels_[binding_eV,kinetic_eV,electrons,make-up]": [[9.0, 55.6, 2, "54% Rh 4d, 43% Cl 3p"], [9.2, 53.2, 1, "48% Rh 4d, 45% Cl 3p"], [9.3, 51.1, 1, "54% Cl 3p, 45% Rh 4d"], [9.4, 72.3, 1, "92% Rh 4d"], [9.9, 48.3, 1, "46% Rh 4d, 26% Cl 3p"], [9.9, 72.2, 1, "91% Rh 4d"], [11.2, 36.0, 1, "55% Cl 3p, 29% Rh 4d"], [11.4, 42.2, 2, "50% Cl 3p, 44% Rh 4d"], [11.5, 39.8, 1, "41% C 2p, 28% Rh 4d"], [11.6, 45.8, 1, "54% Rh 4d, 45% Cl 3p"], [11.9, 53.8, 1, "55% Rh 4d, 37% C 2p"], [12.1, 37.6, 1, "60% Cl 3p, 30% Rh 4d"], [12.5, 42.2, 1, "56% Cl 3p, 39% Rh 4d"], [14.7, 28.8, 4, "54% C 2p, 32% H 1s"], [22.4, 35.4, 2, "53% C 2s, 40% H 1s"], [23.4, 15.6, 2, "92% Cl 3s"], [56.5, 65.2, 4, "99% Rh 4p", "DFT's"], [57.4, 65.2, 2, "100% Rh 4p", "DFT's"], [90.1, 43.8, 2, "98% Rh 4s", "DFT's"], [279.9, 435.6, 2, "99% C 1s", "DFT's"]], "BEB_cross_section_Å²": {"10 eV": 0.243, "12 eV": 1.13, "15 eV": 3.12, "20 eV": 6.28, "30 eV": 10.3, "50 eV": 13.3, "70 eV": 13.9, "100 eV": 13.4, "200 eV": 10.7, "500 eV": 6.29, "1000 eV": 3.82}, "its_peak": {"eV": 72, "Å²": 13.9}, "BEB_rate_coefficient_for_Maxwellian_electrons_m³_per_s": {"kT = 2 eV": 5.8e-16, "kT = 3 eV": 4.1e-15, "kT = 5 eV": 2.4e-14, "kT = 10 eV": 1.1e-13}, "agreement": "Its first level, at 8.89 eV, is within 1% of ωB97M-V's vertical ionisation energy without its spin–orbit shift. Its peak is 16% above that on Hartree–Fock's levels, and its rate at kT = 3 eV is 36% above theirs."}, "in_ωB97M-V": {"dipole_moment_D": 4.32, "mean_polarisability_Å³": 9.73}, "atoms_in_ωB97X-D3(BJ)_Å": "Rh 0.000 0.000 0.000; C 0.055 -1.296 -1.479; H -0.613 -0.997 -2.289; H 1.103 -1.268 -1.822; H -0.202 -2.299 -1.135; Cl -2.136 -0.138 0.585", "run_times": ["ωB97X-D3(BJ) relaxations of a neutral species, with its vibrations, and its single points in four functionals and with spin–orbit coupling, and its ions at that structure, its Hartree–Fock orbitals and its dipole in small fields, in PySCF (6 atoms): 867 s on 4 vCPUs (Intel Xeon).", "ωB97X-D3(BJ) single points of a neutral and its cation, with the neutral's Hartree–Fock orbitals and G0W0 levels, in PySCF (6 atoms): 31 s on 4 vCPUs (AMD EPYC)."]}